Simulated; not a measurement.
{"formula": "AcPaS4", "space_group": "P4/mmm", "property": "band gap", "method": {"name": "HSE06, without phonons or spin–orbit coupling, but for the values that name the coupling", "program": "dft", "known_error": "In our three tests on gaps that end in an empty f level, HSE06 without spin–orbit coupling lay 0 to 1.1 eV above the measured optical gap."}, "notes": ["HSE06's band edges were sought on its k-mesh, at points where the ground state's bands lie at or near their edges, and where its own levels pointed to a narrower gap. So a place that symmetry doesn't fix is usually taken from those bands, and is only rough.", "The change that spin–orbit coupling makes to the gap is from HSE06 made self-consistent with it.", "Coordinates of k are in the reciprocal axes of the conventional cell.", "The remaining notes are on the crystal's structure and ground state.", "Few compounds of Pa have been made, so a missing competing phase is likelier than usual."], "values": {"band_gap_eV": 1.33, "gap_type": "indirect", "valence_top_at": "M", "conduction_bottom_at": "A", "least_direct_gap_eV": 1.52, "least_direct_gap_at": "near k = (0.5, 0.5, 0.23)", "band_gap_with_spin_orbit_eV": 1.22, "least_direct_gap_with_spin_orbit_eV": 1.38}, "structure": {"cell": {"a": 4.68, "c": 6.83}, "sites": [["Ac", "1a", 0, 0, 0], ["Pa", "1d", 0.5, 0.5, 0.5], ["S", "4i", 0, 0.5, 0.2748]], "relaxed_in": "r²SCAN+rVV10", "starting_structure": "a calculated one from the Alexandria database"}, "ground_state": {"method": "r²SCAN+rVV10", "program": "dft", "energy_above_hull_meV_per_atom": 24, "band_gap_eV": 0.58, "band_gap_with_spin_orbit_eV": 0.48, "magnetic_order": "none"}, "notes_on_the_results": {"notes": ["The coupling changes the ground state's gap by at most a third, and on average narrows its direct gaps by under a third of the least one, so the bands are taken not to be inverted by it."]}, "run_times": {"this_property": ["HSE06 single point with band energies (6 atoms, 108 k-points, bands at 6 k-points): 3.3 min on 16 vCPUs (AMD EPYC).", "HSE06+SOC single point with band energies (6 atoms, 108 k-points, bands at 2 k-points): 40 min on 32 vCPUs (AMD EPYC).", "Together these used 22 vCPU-hours."]}}